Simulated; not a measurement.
{"formula": "BaIr6In12", "space_group": "R-3m", "property": "electric field gradients and quadrupole couplings", "method": {"name": "r²SCAN", "program": "dft", "known_error": "These runs use's own PAW data, which differ from the ground state's."}, "notes": ["The gradients are for atoms at rest. Vzz is the tensor's principal value of largest size. A coupling is the size of eQVzz/h, for the isotope's tabulated quadrupole moment Q (Stone, IAEA, INDC(NDS)-0833, 2021). A site's number counts its element's sites in the structure's order.", "Spin–orbit coupling is left out, which can move the gradients at and beside Ir and In. In our tests it moved some heavy elements' by next to nothing, and Bi's in Bi₂Se₃ by over half."], "caution": "Some of these results are doubtful; see the notes after them.", "values": {"sites": {"Ba": {"Vzz_1e21_V_per_m2": null}, "Ir": {"Vzz_1e21_V_per_m2": 4.24, "asymmetry": 0.72, "Vzz_axis": "at right angles to c", "isotope": "191Ir", "quadrupole_coupling_size_MHz": 83.7, "highest_NQR_line_MHz": 45.3}, "In1": {"Vzz_1e21_V_per_m2": 11.1, "asymmetry": 0.25, "isotope": "115In", "quadrupole_coupling_size_MHz": 207, "highest_NQR_line_MHz": 34.3}, "In2": {"Vzz_1e21_V_per_m2": 17.1, "asymmetry": 0.85, "isotope": "115In", "quadrupole_coupling_size_MHz": 320, "highest_NQR_line_MHz": 50.1}}}, "structure": {"cell": {"a": 12.472, "c": 9.297}, "sites": [["Ba", "3a", 0, 0, 0], ["Ir", "18h", 0.1389, 0.8611, 0.5969], ["In", "18g", 0.3782, 0, 0.5], ["In", "18h", 0.0895, 0.9105, 0.3311]], "relaxed_in": "r²SCAN", "starting_structure": "a calculated one from the Alexandria database"}, "ground_state": {"method": "r²SCAN", "program": "dft", "energy_above_hull_meV_per_atom": 35, "magnetic_order": "none"}, "notes_on_the_results": {"notes": ["In 10²¹ V/m², Vzz comes out as −0.3 (asymmetry 0.00) at Ba. That isn't given as a value, since it changes much with the k-points.", "At Ir, a coarser mesh of k-points changes the gradient by 11%.", "By Löwdin's projections in the DFT code, Ir's d orbitals hold 8.28 electrons, and dxy + dx²−y² − (dxz + dyz)/2 − dz² is −0.06, with z along the axis of Vzz. These counts move charge from anions to cations, so they compare only between sites with like neighbours, and to about 0.03 electron. A positive imbalance makes Vzz more positive, but uneven p orbitals, which aren't counted, often outweigh it.", "The gradient at Ir is less sure than the known error says.", "At In1 and In2, a coarser mesh of k-points may change the gradient by up to a quarter, or by 0.04 × 10²¹ V/m² where it is small.", "Where the asymmetry is near 1, Vzz's sign and axis say little."]}, "run_times": {"this_property": ["r²SCAN single point with electric field gradients (19 atoms, 8×8×8 k-mesh): 2.6 min on 4 vCPUs (Intel Xeon).", "r²SCAN single point with electric field gradients on a coarser k-mesh as a check (19 atoms, 208 k-points): 40 s on 4 vCPUs (Intel Xeon).", "r²SCAN single point (19 atoms, 208 k-points): 28 s on 16 vCPUs (Intel Xeon).", "Together these used 20 vCPU-minutes."]}}